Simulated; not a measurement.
{"formula": "Y3C4", "space_group": "P4/mnc", "property": "surface energy and work function", "of": {"face": "(1 0 0)", "termination": "Y (out of Y3C3), with Y2C (out of Y3C3) at 0.90 Å, YC2 (out of Y3C3) at 1.69 Å, 2 C at 2.07 Å, Y2C3 (out of Y3C3) at 2.47 Å and Y3C4 at 3.28 Å beneath it as cut"}, "method": {"name": "r²SCAN on a slab", "program": "dft", "known_error": "In our r²SCAN tests, work functions were 0.2 eV too low on average and up to 0.7 (37 faces of 16 crystals), and five elements' mean surface energies within 21% of measurement; compounds' are untested."}, "notes": ["The surface stress is rough: in our test on one face of a metal, it went from 0.8 to 1.9 N/m with the mesh and the thickness.", "The cut isn't flat, but goes round some atoms.", "The cut breaks 30.8 Y–C (2.49 to 2.85 Å) and 13.9 Y–Y (3.52 to 3.63 Å) bonds per nm², for the two new faces together.", "The slab is bare and stoichiometric. A learned potential (PET-OMat) chose its cut and starting positions, from which r²SCAN relaxed it. A reconstruction may have been missed, and no other thickness was tried."], "structure": {"cell": {"a": 8.118, "c": 16.002}, "sites": [["Y", "2a", 0, 0, 0], ["Y", "4e", 0, 0, 0.3127], ["Y", "8h", 0.202, 0.4044, 0], ["Y", "16i", 0.0998, 0.7117, 0.1466], ["C", "4e", 0, 0, 0.1573], ["C", "4e", 0, 0, 0.4595], ["C", "8g", 0.3503, 0.8503, 0.25], ["C", "8h", 0.1058, 0.6954, 0], ["C", "16i", 0.0982, 0.3064, 0.3264]], "relaxed_in": "r²SCAN", "starting_structure": "a calculated one from the Materials Project", "slab": {"atoms": 140, "thickness_A": 16.2, "surface_cell": {"a": 8.12, "b": 16.0, "gamma": 90.0}}}, "values": {"surface_energy_J_per_m2": 1.35, "work_function_eV": 2.95, "tensile_surface_stress_averaged_over_directions_N_per_m": -0.3, "outer_atoms_move_out_from_slab_middle_A": {"Y": -0.19}}, "ground_state": {"method": "r²SCAN", "program": "dft", "energy_above_hull_meV_per_atom": 0, "magnetic_order": "none"}, "notes_on_the_results": {"notes": ["The slab has a gap of 0.17 eV, at whose middle the Fermi level is taken.", "Another cut of this face gives 1.41 J/m²."]}, "run_times": {"this_property": ["The learned potential PET-OMat, first guess at the structure, which DFT may not use (70 atoms): 14 s on 4 vCPUs (Intel Xeon).", "The learned potential PET-OMat, screening and relaxations of candidate slabs, 5 runs: from 11 s (at most 112 atoms) to 11 min (at most 200 atoms, 5 faces) on 16 vCPUs, summing to 22 min.", "r²SCAN relaxation in a fixed cell, 5 runs (cell with vacuum): from 44 s (70 atoms, 25 k-points, 6 steps) to 18 min (140 atoms, 15 k-points, 11 steps) on 16 vCPUs (AMD EPYC), summing to 42 min.", "r²SCAN single point, 8 runs: from 57 s (70 atoms, 245 k-points) to 6.9 min (140 atoms, 28 k-points, cell with vacuum) on 16 vCPUs (AMD EPYC), summing to 31 min.", "r²SCAN single point with band energies (140 atoms, 28 k-points, bands at 14 k-points, cell with vacuum): 8.8 min on 16 vCPUs (AMD EPYC).", "Together these used 28 vCPU-hours.", "These runs were for 5 cuts of its faces together."]}}